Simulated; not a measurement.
{"formula": "Na3US4", "space_group": "P2/c", "property": "band gap", "method": {"name": "HSE06, without phonons or spin–orbit coupling", "program": "dft", "known_error": "We have no test on such magnets, and in our tests on four magnetic dioxides of actinides HSE06 missed the measured gap by 0.3 eV on average."}, "notes": ["Whether the gap is direct is judged in the zone of the magnetic cell, which is twice as large as the crystal's primitive cell and folds its bands.", "Spin–orbit coupling, which is left out, splits a partly filled f shell, and may change this gap markedly.", "The remaining notes are on the crystal's structure and ground state.", "A partly filled 5f shell has several states in r²SCAN, and a calculation can end in one that is up to 0.1 eV per atom above the lowest, with another gap and another ranking of the magnetic orders.", "The ground state's moments on uranium are the spins alone, without the orbital moments that spin–orbit coupling brings. The real moments on uranium, and their order, may be quite different, or they may vanish.", "r²SCAN puts the filled 5f levels of uranium too high and the empty ones too low, so the real gap may be much wider than r²SCAN's.", "r²SCAN can choose the wrong magnetic order, or give one to a crystal that really has none."], "values": {"band_gap_eV": 2.52, "gap_type": "indirect", "least_direct_gap_eV": 2.56, "band_gap_with_spin_orbit_eV": null}, "structure": {"cell": {"a": 6.974, "b": 8.058, "c": 6.914, "beta": 110.09}, "sites": [["Na", "2e", 0, 0.1101, 0.25], ["Na", "2e", 0, 0.6305, 0.25], ["Na", "2f", 0.5, 0.8805, 0.25], ["U", "2f", 0.5, 0.3642, 0.25], ["S", "4g", 0.2621, 0.1463, 0.0243], ["S", "4g", 0.2816, 0.3938, 0.4987]], "relaxed_in": "r²SCAN", "starting_structure": "a calculated one from the Alexandria database"}, "ground_state": {"method": "r²SCAN", "program": "dft", "energy_above_hull_meV_per_atom": 0, "band_gap_eV": 1.25, "band_gap_with_spin_orbit_eV": 0.99, "magnetic_order": "antiferromagnetic"}, "notes_on_the_results": {"notes": ["HSE06 with spin–orbit coupling isn't set up here for magnets. The change that the coupling makes in r²SCAN would leave a gap of 2.26 eV, but what it does to this partly filled shell there needn't hold in HSE06."]}, "run_times": {"this_property": ["HSE06 single point with band energies, 2 runs (32 atoms, 12 k-points, bands at 3 k-points, spin-polarised): 9.3 to 10 min each on 32 vCPUs (Intel Xeon).", "PBEsol+U single point, 2 runs (32 atoms, 9 k-points, spin-polarised): 32 to 54 s each on 4 vCPUs (Intel Xeon).", "PBEsol+U search for the lowest filling of the orbitals (32 atoms, 9 k-points, spin-polarised, light settings): 50 s on 4 vCPUs (Intel Xeon).", "Together these used 11 vCPU-hours."]}}